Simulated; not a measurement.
{"formula": "CeNiH4", "space_group": "P2_1/m", "property": "band gap", "method": {"name": "HSE06, without phonons or spin–orbit coupling", "program": "dft", "known_error": "We have no test on such magnets, and in our tests on 44 magnetic insulators of 3d metals HSE06 missed the measured gap by 0.7 eV on average."}, "notes": ["The least direct gap is taken within one spin.", "HSE06's band edges were sought on its k-mesh, at points where the ground state's bands lie at or near their edges, and where its own levels pointed to a narrower gap. So a place that symmetry doesn't fix is usually taken from those bands, and is only rough.", "Coordinates of k are in the reciprocal axes of the conventional cell.", "The remaining notes are on the crystal's structure and ground state.", "r²SCAN leaves the 4f electron of trivalent Ce at the Fermi level, which can make an insulator a metal. A partly filled 4f shell has several states in r²SCAN, and a calculation can end in one that is up to 0.1 eV per atom above the lowest.", "r²SCAN can give a metal moments that are too large, or that the real one lacks, and can choose the wrong order."], "values": {"band_gap_eV": 0.69, "gap_type": "between opposite spins", "valence_top_at": "near k = (0, 0.24, 0)", "conduction_bottom_at": "zone-boundary point k = (0, 0.5, 0.5)", "least_direct_gap_eV": 0.86, "least_direct_gap_at": "near k = (0, 0.28, 0)"}, "structure": {"cell": {"a": 6.216, "b": 4.778, "c": 7.854, "beta": 107.7}, "sites": [["Ce", "2e", 0.2364, 0.25, 0.4334], ["Ce", "2e", 0.2365, 0.25, 0.933], ["Ni", "2e", 0.6872, 0.25, 0.3105], ["Ni", "2e", 0.6869, 0.25, 0.8198], ["H", "2e", 0.6626, 0.25, 0.5172], ["H", "2e", 0.6676, 0.25, 0.0313], ["H", "4f", 0.1228, 0.5068, 0.6564], ["H", "4f", 0.1241, 0.5088, 0.1572], ["H", "4f", 0.4998, 0.5004, 0.2449]], "relaxed_in": "r²SCAN", "starting_structure": "a calculated one from the Alexandria database"}, "ground_state": {"method": "r²SCAN", "program": "dft", "energy_above_hull_meV_per_atom": 0, "band_gap_eV": 0.0, "magnetic_order": "ferromagnetic", "kind_of_order_is_decided_in_this_method": false}, "notes_on_the_results": {"notes": ["The valence top is in the minority spin, and the conduction bottom in the other.", "The structure was relaxed as a metal's, since r²SCAN leaves it no gap.", "The remaining notes are on the crystal's structure and ground state.", "The crystal's relaxation began in space group Cmcm with 12 atoms in the primitive cell, and didn't keep that symmetry."]}, "run_times": {"this_property": ["HSE06 single point with band energies, 6 runs (24 atoms, 72 k-points, spin-polarised): from 19 min (bands at 7 k-points) to 57 min (bands at 8 k-points) on 16 vCPUs (Intel Xeon), summing to 4.2 h.", "PBEsol+U single point, 2 runs (24 atoms, 12 k-points, spin-polarised): 19 s to 2.4 min each on 4 vCPUs (Intel Xeon).", "PBEsol+U search for the lowest filling of the orbitals (24 atoms, 12 k-points, spin-polarised, light settings): 2.0 min on 4 vCPUs (Intel Xeon).", "Together these used 68 vCPU-hours."]}}